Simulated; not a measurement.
{"material": "amorphous SiO₂/largely crystalline HfO₂ with an oxide layer of 50% Al and 50% Ho, at 10.9×10¹⁴ cations/cm²", "family": "thinner and thicker dipole layers between amorphous silica and largely crystalline hafnia", "design": {"dopant": "Al", "codopant": "Ho", "share": 50, "cations": 12}, "added_cations_1e14_per_cm2": {"Al": 5.44, "Ho": 5.44}, "method": "Learned potentials made this structure. NEP89 quenched the two films, and PET-MAD relaxed them, and then, with every mass set to 25 u, melted the middle of the stack at 5000 K, held it at 3200 K for 4.5 ps, cooled it to 1400 K in 9 ps and then to 100 K, and relaxed it. r²SCAN in our DFT code at 500 eV (PAW, Γ point, dipole correction) then relaxed it for up to 12 steps, towards 0.12 eV/Å. Atoms tagged 0 stayed where the potentials put them, and those tagged 2 moved as one body. The undoped stacks' and crystalline oxides' values were calculated beforehand in our DFT code, with the same PAW files. A threshold shift is the vacuum step of a blank, which is the same stack with a layer of HfO₂, less this stack's. The learned potential is poor for open 4f shells, so it melted Y in place of Ho, and only the DFT relaxation tells the two apart. There Ho is trivalent, with its 4f electrons held in the core, so their levels are left out of the gap. The blank's layer has as many cations as this one. What HSE06 adds to the blank is taken from a blank with eight. No cell was tested for whether bonds still join the silica to the hafnia.", "check_against_measurements": "At this dose the method failed its check. With La, Al and Y, mean shifts from the blank were 0.37 V off, where predicting no shift gives 0.29, though the three came out in the measured order. From the stack with no layer, which wasn't the check's zero, they were 0.20 V off. The measured values were interpolated or scaled from other doses, and the other elements and quantities are unchecked at this one. Measured with Al alone, in other stacks: +40 mV for each 10¹⁴/cm² (Suarez-Segovia et al., IEEE Electron Device Letters), and +0.12 V for 0.56 nm of its oxide (Zheng et al., IEEE Transactions on Electron Devices, 2022). No measured shift was compared for Ho.", "limits": "There is no silicon channel, gate metal or fixed charge, and the layer was put at the interface by hand. The potentials have no explicit long-range electrostatics. PET-MAD's energies favour large dipoles more than r²SCAN's do, so it probably exaggerates differences between layers. The slab's free faces can set its gap. The melt's height is fixed by an assumed volume for each oxide, which the added thickness mostly repeats.", "note": "This is one small glass. Its step scatters from glass to glass by 0.6 to 1.2 V, depending on the layer, so only the mean of many is a prediction. A state's shares are as our DFT code divides it among the atoms, and another division would give other shares.", "caution": "Some of these results are doubtful; see the notes after them.", "zero_of_the_shifts": "The blank only adds HfO₂ to HfO₂, which should shift nothing, yet its vacuum step lies 0.41 ± 0.05 V from that of the stack with no layer, for an unknown cause. So the zero of these shifts is unsure by about that much, and those from the blank were mostly more negative than the measured ones. This layer's mean shift is negative from the blank and positive from the stack with no layer, so the calculation doesn't show which way it moves a threshold.", "threshold_shift_of_all_cells_V": {"mean": -0.282, "standard_error": 0.087, "cells": 128, "mean_from_the_stack_with_no_layer": 0.128}, "r2SCAN": {"vacuum_step_hafnia_less_silica_eV": -1.092, "slab_gap_eV": 4.197, "highest_filled_state_shares": {"O": 0.95, "Si": 0.0, "Hf": 0.05, "Ho": 0.0, "Al": 0.0}, "lowest_empty_state_shares": {"O": 0.38, "Si": 0.0, "Hf": 0.62, "Ho": 0.0, "Al": 0.0}, "threshold_shift_V": -0.792, "largest_force_left_eV_per_angstrom": 0.111, "dopants": {"Al": {"effective_coordination_number": 4.06, "oxygen_bond_angstrom": 1.779, "share_of_its_oxygens_on_Si": 0.33, "share_of_its_oxygens_on_Hf": 0.44}, "Ho": {"effective_coordination_number": 4.64, "oxygen_bond_angstrom": 2.216, "share_of_its_oxygens_on_Si": 0.36, "share_of_its_oxygens_on_Hf": 0.45}}, "Si_O_Si_bridges": 43, "oxygens_on_one_Si": 12, "O_O_bonds": 0}, "structure_from_the_learned_potentials": {"cell_angstrom": [10.5, 10.5, 30.0], "elements": "O O O Si O O O Si Si Si O O O O Si O O O O O O O O O O Si Si O O O Si Si O Si O O Si O O O Si Si Si O Si O O Si O O O O O O O O Si O Si O O Si Si O Si O Si Si O Si O O O Hf O O Hf O O Hf O O O Hf O O Hf Hf Hf O O Hf Hf O O O Hf Hf O O O O O O O Hf O Hf Hf Hf O O O O O O O Hf O O Hf O O Hf O Hf O O O Hf Hf O Hf O O O O O O O O Hf Hf O O Ho O O Al Al O O Ho O O O Ho Al O Al Ho O Al Ho O O O O Al O Ho O O O", "tags": "100111011010110110000010100110101110001000001010011100100010110000110111221221111112122221112211212222122111121212221111221121111111212112222121111111111111111111111111111111", "positions_angstrom": [[9.384, 3.004, 12.724], [8.244, 7.063, 5.144], [1.873, 1.411, 6.963], [1.506, 0.26, 13.459], [6.331, 2.19, 11.668], [2.355, 6.197, 10.158], [1.326, 9.439, 7.232], [7.143, 6.214, 10.953], [0.201, 3.065, 9.342], [7.905, 9.722, 8.439], [6.632, 9.656, 12.286], [9.821, 8.393, 6.422], [6.075, 7.448, 10.936], [1.277, 1.663, 14.32], [4.308, 3.884, 6.352], [8.316, 0.758, 11.668], [4.284, 3.699, 10.649], [9.495, 9.501, 8.769], [7.973, 9.884, 5.228], [5.726, 4.216, 5.629], [7.394, 2.097, 5.496], [3.8, 10.243, 7.457], [0.058, 0.453, 12.527], [7.485, 3.846, 7.545], [7.493, 5.865, 9.399], [7.238, 3.66, 5.932], [0.405, 1.994, 6.712], [1.839, 3.453, 9.333], [6.456, 4.88, 11.564], [1.698, 5.361, 7.699], [5.505, 3.566, 11.748], [2.68, 9.256, 8.08], [2.516, 0.22, 12.136], [3.038, 9.606, 11.084], [0.002, 2.124, 10.612], [7.784, 0.582, 7.558], [1.443, 4.853, 6.168], [3.001, 4.612, 5.658], [5.245, 0.889, 13.395], [8.394, 4.509, 5.154], [8.338, 4.94, 8.403], [3.43, 1.327, 7.353], [1.965, 6.646, 8.638], [0.536, 7.417, 8.695], [6.053, 9.067, 10.91], [4.382, 4.26, 7.956], [9.582, 4.286, 9.351], [0.031, 8.687, 7.825], [7.431, 8.528, 7.401], [2.289, 9.658, 9.631], [2.77, 8.191, 11.814], [4.592, 9.688, 10.688], [0.649, 3.451, 6.076], [0.347, 5.81, 5.365], [7.002, 9.632, 9.728], [4.195, 2.248, 6.265], [9.213, 5.822, 5.68], [9.158, 5.789, 7.307], [6.839, 0.812, 12.572], [9.852, 1.128, 5.832], [3.144, 5.729, 12.748], [0.689, 2.803, 15.307], [8.248, 0.815, 6.004], [3.086, 7.684, 8.019], [8.273, 8.459, 5.985], [10.147, 2.132, 8.108], [2.257, 6.648, 11.766], [3.528, 3.44, 9.226], [3.798, 1.894, 8.825], [9.635, 1.668, 11.903], [0.688, 6.711, 12.243], [5.093, 3.718, 13.369], [9.117, 1.066, 22.58], [5.194, 9.903, 23.281], [0.124, 3.783, 19.821], [3.92, 2.76, 24.479], [5.393, 6.223, 22.968], [8.092, 9.507, 20.859], [9.467, 7.912, 22.202], [3.863, 4.126, 20.307], [6.648, 3.402, 15.693], [4.961, 7.513, 17.459], [8.67, 8.695, 14.03], [2.813, 7.786, 24.225], [9.761, 5.853, 20.865], [1.025, 4.436, 22.786], [5.287, 2.69, 22.938], [7.747, 1.023, 24.117], [0.355, 6.432, 22.768], [5.128, 9.82, 21.184], [5.107, 2.48, 20.798], [6.859, 0.417, 20.562], [2.573, 4.439, 24.088], [3.374, 9.741, 24.674], [8.869, 3.742, 22.256], [1.812, 6.587, 21.201], [10.454, 2.634, 23.045], [3.836, 0.843, 20.193], [5.992, 8.172, 23.77], [6.842, 6.011, 24.466], [3.779, 4.343, 22.443], [6.307, 4.409, 22.562], [0.746, 9.309, 13.982], [8.707, 9.544, 24.079], [1.118, 8.381, 23.316], [0.684, 5.942, 19.346], [3.275, 1.698, 18.388], [6.309, 9.351, 17.604], [8.697, 4.004, 20.217], [7.968, 7.645, 23.64], [7.677, 8.712, 16.351], [9.116, 2.693, 24.598], [3.663, 4.779, 15.594], [1.442, 2.769, 24.651], [1.543, 6.195, 24.53], [1.097, 0.777, 23.11], [0.319, 9.897, 20.681], [8.372, 7.49, 20.396], [8.133, 1.926, 20.081], [4.581, 6.217, 20.361], [10.204, 9.873, 22.517], [3.846, 7.813, 22.567], [6.868, 8.018, 19.021], [8.316, 4.172, 16.302], [6.13, 0.08, 24.856], [6.048, 6.095, 18.483], [7.101, 6.957, 21.947], [2.758, 9.666, 19.804], [0.037, 5.497, 17.53], [3.25, 7.742, 20.494], [1.434, 2.611, 18.769], [2.761, 10.245, 14.663], [7.879, 4.337, 23.964], [5.118, 4.28, 18.652], [6.41, 0.962, 22.552], [4.812, 1.602, 15.707], [7.569, 5.578, 19.698], [6.64, 2.776, 24.447], [9.272, 6.069, 23.976], [3.796, 0.964, 22.603], [3.998, 6.051, 24.488], [0.814, 9.3, 18.869], [2.672, 1.16, 24.249], [8.569, 3.356, 18.141], [2.58, 7.571, 15.689], [9.833, 5.027, 12.946], [0.079, 1.126, 18.559], [5.608, 0.304, 18.937], [8.85, 1.611, 18.435], [1.668, 9.05, 15.476], [2.026, 7.492, 18.818], [7.474, 1.197, 14.102], [4.21, 3.155, 16.968], [0.769, 4.286, 14.599], [7.954, 0.39, 17.547], [10.0, 7.795, 19.145], [9.745, 8.688, 12.327], [4.283, 5.255, 14.01], [5.196, 6.721, 14.56], [5.987, 2.269, 14.519], [8.922, 10.344, 15.549], [8.419, 6.626, 11.873], [4.348, 7.68, 15.813], [1.682, 5.503, 16.192], [2.478, 2.468, 20.577], [2.423, 4.592, 18.879], [8.748, 5.44, 14.733], [5.04, 9.34, 15.778], [4.442, 0.169, 14.789], [1.658, 3.05, 16.658], [7.404, 7.131, 14.926], [7.2, 5.794, 16.892], [0.596, 9.506, 16.774], [9.671, 2.46, 15.791]]}, "structure_after_r2SCAN": {"cell_angstrom": [10.5, 10.5, 30.0], "elements": "O O O Si O O O Si Si Si O O O O Si O O O O O O O O O O Si Si O O O Si Si O Si O O Si O O O Si Si Si O Si O O Si O O O O O O O O Si O Si O O Si Si O Si O Si Si O Si O O O Hf O O Hf O O Hf O O O Hf O O Hf Hf Hf O O Hf Hf O O O Hf Hf O O O O O O O Hf O Hf Hf Hf O O O O O O O Hf O O Hf O O Hf O Hf O O O Hf Hf O Hf O O O O O O O O Hf Hf O O Ho O O Al Al O O Ho O O O Ho Al O Al Ho O Al Ho O O O O Al O Ho O O O", "tags": "100111011010110110000010100110101110001000001010011100100010110000110111221221111112122221112211212222122111121212221111221121111111212112222121111111111111111111111111111111", "positions_angstrom": [[9.263, 3.106, 12.583], [8.244, 7.063, 5.144], [1.873, 1.411, 6.963], [1.391, 0.365, 13.318], [6.298, 2.284, 11.544], [2.349, 6.208, 10.143], [1.326, 9.439, 7.232], [7.066, 6.294, 10.864], [0.2, 3.079, 9.325], [7.905, 9.722, 8.439], [6.565, 9.707, 12.22], [9.821, 8.393, 6.422], [5.96, 7.492, 10.841], [1.175, 1.83, 14.088], [4.308, 3.884, 6.352], [8.219, 0.833, 11.512], [4.225, 3.769, 10.608], [9.495, 9.501, 8.769], [7.973, 9.884, 5.228], [5.726, 4.216, 5.629], [7.394, 2.097, 5.496], [3.8, 10.243, 7.457], [-0.096, 0.514, 12.469], [7.485, 3.846, 7.545], [7.459, 5.897, 9.335], [7.238, 3.66, 5.932], [0.405, 1.994, 6.712], [1.827, 3.464, 9.298], [6.406, 4.964, 11.501], [1.698, 5.361, 7.699], [5.462, 3.644, 11.668], [2.68, 9.256, 8.08], [2.428, 0.311, 12.023], [2.99, 9.661, 11.04], [0.013, 2.142, 10.59], [7.784, 0.582, 7.558], [1.443, 4.853, 6.168], [3.001, 4.612, 5.658], [5.15, 0.989, 13.208], [8.394, 4.509, 5.154], [8.338, 4.94, 8.403], [3.43, 1.327, 7.353], [1.965, 6.646, 8.638], [0.536, 7.417, 8.695], [5.982, 9.108, 10.853], [4.382, 4.26, 7.956], [9.574, 4.3, 9.35], [0.031, 8.687, 7.825], [7.431, 8.528, 7.401], [2.232, 9.677, 9.6], [2.767, 8.244, 11.776], [4.54, 9.766, 10.621], [0.649, 3.451, 6.076], [0.347, 5.81, 5.365], [6.972, 9.64, 9.698], [4.195, 2.248, 6.265], [9.213, 5.822, 5.68], [9.158, 5.789, 7.307], [6.76, 0.882, 12.434], [9.852, 1.128, 5.832], [3.025, 5.761, 12.68], [0.547, 2.975, 15.043], [8.248, 0.815, 6.004], [3.086, 7.684, 8.019], [8.273, 8.459, 5.985], [10.147, 2.132, 8.108], [2.191, 6.721, 11.715], [3.509, 3.446, 9.196], [3.798, 1.894, 8.825], [9.527, 1.744, 11.812], [0.604, 6.818, 12.101], [5.015, 3.778, 13.265], [8.741, 1.247, 22.251], [4.817, 10.083, 22.952], [-0.18, 3.954, 19.538], [3.543, 2.941, 24.15], [5.016, 6.404, 22.639], [7.734, 9.683, 20.55], [9.098, 8.093, 21.878], [3.54, 4.314, 19.982], [6.569, 3.513, 15.49], [4.66, 7.657, 17.199], [8.642, 8.792, 13.899], [2.437, 7.966, 23.896], [9.411, 6.02, 20.554], [0.649, 4.617, 22.456], [4.91, 2.871, 22.609], [7.371, 1.204, 23.788], [-0.021, 6.613, 22.439], [4.766, 10.003, 20.855], [4.767, 2.649, 20.475], [6.524, 0.608, 20.248], [2.197, 4.62, 23.759], [2.998, 9.921, 24.344], [8.492, 3.914, 21.938], [1.453, 6.772, 20.866], [10.078, 2.815, 22.716], [3.497, 0.997, 19.892], [5.616, 8.352, 23.441], [6.465, 6.191, 24.137], [3.403, 4.524, 22.114], [5.931, 4.589, 22.232], [0.751, 9.321, 13.716], [8.331, 9.725, 23.75], [0.742, 8.561, 22.986], [0.33, 6.118, 19.033], [2.972, 1.842, 18.096], [6.058, 9.506, 17.302], [8.379, 4.171, 19.908], [7.592, 7.825, 23.311], [7.489, 8.832, 16.142], [8.739, 2.874, 24.269], [3.554, 4.878, 15.46], [1.066, 2.95, 24.322], [1.167, 6.375, 24.2], [0.721, 0.958, 22.781], [-0.059, 10.065, 20.354], [8.024, 7.658, 20.085], [7.831, 2.082, 19.796], [4.243, 6.371, 20.067], [9.828, 10.054, 22.188], [3.47, 7.994, 22.238], [6.557, 8.156, 18.71], [8.207, 4.37, 16.062], [5.754, 0.261, 24.527], [5.772, 6.23, 18.139], [6.729, 7.14, 21.618], [2.403, 9.827, 19.484], [-0.265, 5.578, 17.201], [2.917, 7.899, 20.159], [1.129, 2.794, 18.459], [2.6, 10.42, 14.581], [7.503, 4.517, 23.635], [4.821, 4.429, 18.356], [6.034, 1.142, 22.223], [4.777, 1.63, 15.558], [7.243, 5.731, 19.403], [6.264, 2.956, 24.118], [8.895, 6.25, 23.647], [3.42, 1.144, 22.274], [3.622, 6.232, 24.158], [0.488, 9.461, 18.573], [2.296, 1.34, 23.92], [8.298, 3.498, 17.881], [2.409, 7.648, 15.454], [9.725, 5.143, 12.763], [-0.206, 1.286, 18.242], [5.301, 0.454, 18.617], [8.566, 1.763, 18.172], [1.516, 9.135, 15.278], [1.692, 7.642, 18.48], [7.391, 1.248, 13.96], [4.028, 3.189, 16.738], [0.666, 4.475, 14.376], [7.694, 0.526, 17.3], [9.666, 7.94, 18.82], [9.718, 8.745, 12.21], [4.198, 5.302, 13.887], [5.084, 6.795, 14.339], [5.932, 2.336, 14.38], [8.763, 10.422, 15.385], [8.34, 6.768, 11.744], [4.174, 7.761, 15.522], [1.57, 5.598, 16.061], [2.145, 2.645, 20.246], [2.104, 4.789, 18.534], [8.596, 5.605, 14.471], [4.907, 9.39, 15.445], [4.306, 0.279, 14.572], [1.51, 3.207, 16.39], [7.267, 7.283, 14.689], [6.993, 5.966, 16.602], [0.334, 9.641, 16.464], [9.536, 2.671, 15.546]]}, "notes_on_the_results": {"known_limit": "Where our DFT code holds a lanthanide's 4f shell in the core, it uses pslibrary's PAW files with an added f projector. That projector was set by agreement with VASP, so a repeat in VASP isn't wholly independent. "}, "run_times": ["melt and quench of 2 cells with the learned potential PET-MAD, 64 runs (174 atoms): 2,247 to 5,195 s each on 4 vCPUs (AMD EPYC, Intel Xeon).", "r²SCAN relaxation in our DFT code, 128 runs (174 atoms): 154 to 872 s each on 16 vCPUs (AMD EPYC, Intel Xeon).", "HSE06 single point in our DFT code, 4 runs (174 atoms): 819 to 1,365 s each on 16 vCPUs (AMD EPYC, Intel Xeon)."]}